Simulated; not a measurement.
{"step": "O–H → H on another O, sought towards the channel's middle, in a cell of charge +1", "site": "one of the stack's own O atoms", "place": "3.7 Å into the amorphous InGaZn₄O₇ from interface 1, amorphous InGaZn₄O₇ under amorphous Al₂O₃", "stack": "amorphous Al₂O₃ on amorphous InGaZn₄O₇", "series": ["a proton's hop in amorphous InGaZn₄O₇, towards the channel's middle, in a stack of amorphous Al₂O₃ on amorphous InGaZn₄O₇, by its depth at interface 1, amorphous InGaZn₄O₇ under amorphous Al₂O₃"], "model": "The clean cell has 273 atoms and is 11.0 × 11.0 Å in the plane. It repeats 14 Å of amorphous InGaZn₄O₇ and 11 Å of amorphous Al₂O₃, with no vacuum. The periodic stack has 14 Å of amorphous InGaZn₄O₇ and 11 Å of amorphous Al₂O₃, with two abrupt interfaces and no hydrogen. Both glasses were melted and quenched together, with walls to keep their cations from mixing, on the learned potential NEP89, and then annealed on the learned potential PET-MAD, while a restraint kept the layers from polarising along the normal. This one was chosen from 10 that r²SCAN relaxed, by their energies, gaps, built-in fields and odd coordinations. r²SCAN aged it by keeping whichever of 490 local disturbances lowered it, and relaxed its atoms and its period at a fixed area. The disorder of so small a cell leaves a built-in field of about 0.6 V/nm in the amorphous Al₂O₃, in r²SCAN. It is one model of many possible local structures.", "method": "Plane-wave PAW DFT in our DFT code, with waves that fade out about a cutoff of 510 eV and end at 561, the one k-point (¼, ¼, ¼) and 0.01 eV of Gaussian smearing. A model of springs sketched routes for this step, with its possible partners and the sides from which they meet. A learned potential followed those, and proposed 4 routes. The meta-GGA r²SCAN took a single point at each one's top, and relaxed the ends of the lowest 3, with all atoms free in a fixed lattice. It ran a climbing-image nudged elastic band of five inner images on 2 of them, and the one with about the lowest top is given, with a preference for the named bonds and for low ends. The screened hybrid HSE06 then relaxed that route's ends and band again. The values in the double range-separated hybrid HISS are single points on HSE06's structures. A charge's periodic images are removed by this study's own solution of Komsa and Pasquarello's model for layered dielectrics. A band edge is the bulk's in the same functional, lined up by the potential in its layer. Every functional's start, top and end were solved with a search for lower electronic states. This is one step at one site of one model, and another mechanism can be lower. The energies have no vibrations, tunnelling or temperature.", "known_errors": "Against 10 measured activation energies of H₂'s reaction with dangling bonds and of the H's loss, with zero-point terms, HSE06 was 0.35 eV off on average (16% of their size). That missed our marks, but beat predicting no change between like cases. The others' mean misses were: HISS 0.36 eV (17%), r²SCAN 0.39 eV (18%). At the Si and Ge of a channel, its barriers counted from H₂ in the gas were on average 0.33 eV too low (21%), and its energies to free an H atom 0.48 eV too high (18%). Some of the measured barriers count from H₂ dissolved in the oxide, which could move that first error by 0.1 eV (6%) either way. Those are all in Si, SiGe, SiC or SiO₂, and no other material's, passivant's or step's energy was checked. In 162 cases drawn at random, a wider search from another seed found a top over 0.1 eV lower in r²SCAN for 11, by up to 1.05 eV (65% of its barrier). In 124 cases, VASP's r²SCAN barrier on the same structures differed by 0.01 eV on average (0.9%).", "notes": ["In r²SCAN another route's start, with the reactants placed otherwise, lies 0.35 eV under this one's, so the barrier from there is that much higher."], "conventions": "The reaction energy is the end's less the start's. Each is this route's own local minimum, with the reactants or the products side by side, and their lowest form can lie well under it. Atoms keep their numbers in the clean stack, but for added ones and the site's own H, which follow those, and z runs across the layers. Each near atom is given in one periodic image, so a bond may cross the cell's edge. An IAO charge is an atom's charge in our DFT code's intrinsic atomic orbitals. This thin cell's gap is wider than the bulk's, so it can hold a carrier on atoms that it would leave in a thick layer.", "bonds_in_HSE06": {"broken": ["Zn41–O88", "O219–H274"], "formed": ["O88–H274"]}, "barrier_eV": {"HSE06": 0.24, "HISS": 0.26, "r²SCAN": 0.25}, "reverse_barrier_eV": {"HSE06": 0.16, "HISS": 0.22, "r²SCAN": 0.12}, "reaction_energy_eV": {"HSE06": 0.08, "HISS": 0.04, "r²SCAN": 0.13}, "agreement_of_the_functionals": {"spread_of_the_barrier": "0.02 eV, or 8% of HSE06's barrier", "all_give_the_reaction_energy_one_sign": true}, "paths": {"HSE06": {"distance_along_it_angstrom": [0.0, 0.3, 0.6, 0.9, 1.13, 1.33, 1.54], "uncorrected_energy_eV": [0.0, 0.02, 0.1, 0.24, 0.13, 0.09, 0.08], "lengths_angstrom": {"Zn41–O88": [2.19, 2.4, 2.66, 2.85, 2.87, 2.79, 2.72], "O88–H274": [2.07, 1.88, 1.6, 1.23, 1.04, 1.01, 0.99], "O219–H274": [0.97, 0.98, 1.02, 1.21, 1.49, 1.63, 1.7]}}, "r²SCAN": {"distance_along_it_angstrom": [0.0, 0.31, 0.61, 0.94, 1.16, 1.34, 1.54], "uncorrected_energy_eV": [0.0, 0.03, 0.11, 0.26, 0.18, 0.14, 0.13], "lengths_angstrom": {"Zn41–O88": [2.16, 2.34, 2.6, 2.82, 2.84, 2.78, 2.7], "O88–H274": [2.12, 1.91, 1.63, 1.23, 1.05, 1.02, 1.0], "O219–H274": [0.98, 0.99, 1.02, 1.23, 1.48, 1.61, 1.69]}}}, "hydrogen's_vibrations_in_r²SCAN": {"moving_atoms_with_all_others_held": ["H274"], "harmonic_modes_per_cm": {"start": [776, 975, 3422], "top": ["816i", 1359, 1537], "end": [991, 1188, 2916]}, "zero_point_energy_to_add_eV": {"barrier": {"H": -0.141, "D": -0.1}, "reverse_barrier": {"H": -0.136, "D": -0.096}, "reaction_energy": {"H": -0.005, "D": -0.003}}}, "electrons_in_HSE06": {"gap of amorphous InGaZn₄O₇, eV": 2.47, "start": {"iao_charges": {"H274": 0.33, "O88": -1.2, "O219": -0.95}}, "top": {"iao_charges": {"H274": 0.32, "O88": -1.06, "O219": -1.06}}, "end": {"iao_charges": {"H274": 0.34, "O88": -0.99, "O219": -1.17}}}, "ends_in_HSE06": {"start": [{"atom": "H274", "bonds_angstrom": {"O219": 0.972}}, {"atom": "O88", "bonds_angstrom": {"Zn64": 1.933, "Ga3": 1.976, "Zn55": 1.981, "Zn41": 2.191}, "bond_angles_degrees": [89.6, 91.8, 101.0, 118.4, 124.5, 125.9]}, {"atom": "O219", "bonds_angstrom": {"H274": 0.972, "Zn45": 2.048, "In14": 2.154, "Zn28": 2.216}, "bond_angles_degrees": [88.2, 101.9, 103.5, 104.5, 105.9, 145.2]}], "end": [{"atom": "H274", "bonds_angstrom": {"O88": 0.994}}, {"atom": "O88", "bonds_angstrom": {"H274": 0.994, "Zn64": 1.979, "Zn55": 2.078, "Ga3": 2.08}, "bond_angles_degrees": [82.0, 90.3, 92.1, 99.3, 126.8, 133.6]}, {"atom": "O219", "bonds_angstrom": {"Zn45": 1.957, "Zn28": 2.007, "In14": 2.053}, "bond_angles_degrees": [103.2, 108.4, 139.4]}]}, "near_atoms_in_HSE06_angstrom": {"start": {"H274": [-0.22, 0.28, 0.11], "O219": [-0.45, 1.17, 0.43], "O88": [0.62, -1.41, -0.74], "Zn64": [-0.76, -0.58, -1.81], "Zn45": [1.09, 1.0, 1.77], "Zn55": [2.18, -0.27, -1.18], "Ga3": [0.35, -2.32, 0.99], "O102": [1.54, -1.07, 1.72], "O90": [0.59, 0.84, -2.41], "O249": [2.41, 1.12, 0.16], "In14": [0.33, 2.51, -1.07], "Zn28": [-2.65, 1.2, 0.19], "O259": [-1.46, -2.12, 1.24], "O103": [-2.39, 0.64, -1.62], "Zn52": [-1.58, -0.71, 2.68], "O112": [-1.9, -2.1, -2.04], "O123": [-3.09, 0.12, 1.79], "O208": [3.26, -2.01, -0.74], "O140": [0.52, -3.93, -0.07], "Zn46": [-1.05, -3.7, -1.36], "Zn41": [1.67, -3.14, -1.56], "O98": [0.18, -3.5, -2.98]}, "top, those over 0.1 Å from the start": {"H274": [0.0, 0.0, 0.0], "O219": [-0.41, 1.08, 0.37], "O88": [0.41, -1.05, -0.49], "Zn64": [-0.83, -0.48, -1.86], "Zn28": [-2.49, 1.18, 0.23], "O208": [3.15, -2.03, -0.8], "O140": [0.55, -3.83, -0.07], "Zn41": [1.77, -3.31, -1.58]}, "end, those over 0.1 Å from the start": {"H274": [0.24, -0.35, -0.01], "O88": [0.48, -1.17, -0.54], "Zn64": [-0.85, -0.39, -1.79], "Zn45": [0.96, 1.03, 1.72], "Ga3": [0.33, -2.39, 1.14], "Zn28": [-2.46, 1.21, 0.26], "O103": [-2.49, 0.69, -1.62], "O208": [3.15, -2.02, -0.82], "Zn41": [1.78, -3.31, -1.58], "O98": [0.25, -3.45, -2.93]}}, "other_routes_in_r²SCAN": ["Its top lies 0.07 eV over the given one's."], "run_times": ["r²SCAN relaxation in our DFT code (273 atoms): 41 s on 16 vCPUs (AMD EPYC).", "r²SCAN single point with a search for lower states in our DFT code, 4 runs (273 to 274 atoms): 156 to 189 s each on 16 vCPUs (AMD EPYC).", "sketches of the reaction's routes from a model of springs: 3 s on 2 vCPUs (AMD EPYC).", "searches for saddles and their ends with a learned potential, and not DFT (274 atoms): 25 s on one shared H100.", "r²SCAN single point in our DFT code, 4 runs (274 atoms): 62 to 70 s each on 16 vCPUs (AMD EPYC).", "r²SCAN relaxation of a reaction's end in our DFT code, 6 runs (274 atoms): 94 to 155 s each on 16 vCPUs (AMD EPYC).", "r²SCAN elastic band in our DFT code, 2 runs (274 atoms): 718 to 719 s each on 16 vCPUs (AMD EPYC).", "HSE06 relaxation in our DFT code (273 atoms): 400 s on 16 vCPUs (AMD EPYC).", "HSE06 single point with a search for lower states in our DFT code (273 atoms): 607 s on 32 vCPUs (AMD EPYC).", "HSE06 relaxation of a reaction's end in our DFT code (274 atoms): 20 s on one H200.", "HSE06 relaxation of a reaction's end in our DFT code (274 atoms): 20 s on one H100.", "HSE06 elastic band in our DFT code (274 atoms): 71 s on one H200.", "HSE06 single point with a search for lower states in our DFT code (274 atoms): 40 s on one H100.", "HSE06 single point with a search for lower states in our DFT code, 2 runs (274 atoms): 36 to 38 s each on one H200.", "HISS single point with a search for lower states in our DFT code, 2 runs (274 atoms): 61 to 64 s each on one H100.", "HISS single point with a search for lower states in our DFT code (273 atoms): 625 s on 32 vCPUs (AMD EPYC).", "HISS single point with a search for lower states in our DFT code (274 atoms): 66 s on one H200.", "r²SCAN displacements of hydrogen in our DFT code, 3 runs (274 atoms): 211 to 267 s each on 16 vCPUs (AMD EPYC)."]}